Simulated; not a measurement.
{"material": "amorphous SiO₂/largely crystalline HfO₂ with an oxide layer of Y", "family": "dipole layers between amorphous silica and largely crystalline hafnia", "design": {"dopant": "Y", "codopant": null, "share": 50}, "added_cations_1e14_per_cm2": {"Y": 7.26}, "method": "Learned potentials made this structure. NEP89 quenched the two films, and PET-MAD relaxed them, and then, with every mass set to 25 u, melted the middle of the stack at 5000 K, held it at 3200 K for 4.5 ps, cooled it to 1400 K in 9 ps and then to 100 K, and relaxed it. r²SCAN at 500 eV (PAW, Γ point, dipole correction) then relaxed it for up to 12 steps, towards 0.12 eV/Å. Atoms tagged 0 stayed where the potentials put them, and those tagged 2 moved as one body. The undoped stacks' and crystalline oxides' values were calculated beforehand in the DFT code, with the same PAW files. A threshold shift is the vacuum step of a blank, which is the same stack with a layer of HfO₂, less this stack's.", "check_against_measurements": "This method missed its check: for six elements, differences between mean shifts were 0.32 V off, where 0.25 was allowed and predicting no change gives 0.44. That supports a large change's direction, and not its size. The other quantities are unchecked. Measured with Y alone, in other stacks: −0.14 V for 0.1 nm of its oxide, and −0.22 V for 0.7 nm (Zheng et al., IEEE Transactions on Electron Devices, 2022).", "limits": "There is no silicon channel, gate metal or fixed charge, and the layer was put at the interface by hand. The potentials have no explicit long-range electrostatics. PET-MAD's energies favour large dipoles more than r²SCAN's do, so it probably exaggerates differences between layers. The slab's free faces can set its gap. The melt's height is fixed by an assumed volume for each oxide, which the added thickness mostly repeats.", "note": "This is one small glass. Its step scatters from glass to glass by 0.6 to 1.2 V, depending on the layer, so only the mean of many is a prediction. A state's shares are as the DFT code divides it among the atoms, and another division would give other shares.", "zero_of_the_shifts": "The blank only adds HfO₂ to HfO₂, which should shift nothing, yet its vacuum step lies 0.26 ± 0.05 V from that of the stack with no layer, for an unknown cause. So the zero of these shifts is unsure by about that much, and those from the blank were mostly more negative than the measured ones.", "threshold_shift_of_all_cells_V": {"mean": -0.468, "standard_error": 0.07, "cells": 128, "mean_from_the_stack_with_no_layer": -0.203}, "r2SCAN": {"vacuum_step_hafnia_less_silica_eV": 0.687, "slab_gap_eV": 3.304, "highest_filled_state_shares": {"O": 0.94, "Si": 0.0, "Hf": 0.05, "Y": 0.01}, "lowest_empty_state_shares": {"O": 0.7, "Si": 0.27, "Hf": 0.01, "Y": 0.02}, "threshold_shift_V": -2.069, "largest_force_left_eV_per_angstrom": 0.111, "dopants": {"Y": {"effective_coordination_number": 5.16, "oxygen_bond_angstrom": 2.268, "share_of_its_oxygens_on_Si": 0.42, "share_of_its_oxygens_on_Hf": 0.72}}, "Si_O_Si_bridges": 39, "oxygens_on_one_Si": 17, "O_O_bonds": 0}, "structure_from_the_learned_potentials": {"cell_angstrom": [10.5, 10.5, 29.0], "elements": "O O O O O O O O Si O Si O O O Si O Si O O Si O Si O O Si Si Si O O O Si O O O Si O Si O O O Si O O O O O O O O Si Si Si Si O Si O O O O Si O O Si O Si O Si O O O Si Si Hf O O Hf Hf O O O O Hf O O O O O Hf O Hf O O O O Hf O O Hf O Hf O Hf O O O O O O Hf O O O O Hf Hf Hf O Hf O O Hf O O O Hf O Hf O O O Hf Hf O O Hf O Hf O O O Hf O Hf O O O O O Y O O Y O O Y Y O Y Y O Y O O Y", "tags": "00101010110110110010100000011110010101010110100010100010111100111010101121212222121221211112112121121212221122221211212211212212212211211112121111111111111111111111", "positions_angstrom": [[5.346, 7.885, 5.37], [6.791, 5.822, 5.77], [6.496, 8.694, 9.704], [0.037, 2.566, 6.586], [8.83, 4.791, 15.022], [3.437, 4.273, 8.005], [9.884, 4.905, 9.64], [1.665, 0.792, 5.617], [3.622, 8.916, 10.967], [7.859, 0.35, 10.587], [1.586, 2.216, 6.38], [7.306, 4.74, 9.797], [0.067, 7.691, 11.861], [2.336, 8.826, 7.116], [7.0, 0.17, 9.296], [1.233, 9.298, 13.694], [7.77, 0.373, 6.218], [4.191, 5.452, 5.746], [6.042, 4.048, 11.916], [1.474, 7.513, 7.592], [5.484, 0.659, 9.415], [8.383, 5.905, 6.04], [7.542, 0.557, 7.814], [5.347, 9.317, 7.566], [9.937, 8.491, 5.83], [5.214, 8.133, 8.681], [2.143, 9.734, 5.755], [8.319, 5.276, 12.32], [4.94, 8.684, 11.896], [3.905, 8.192, 9.549], [0.488, 7.835, 13.499], [5.153, 6.782, 7.765], [8.458, 3.424, 7.905], [5.944, 3.247, 14.467], [2.932, 2.97, 8.82], [3.326, 10.481, 10.79], [5.375, 6.476, 6.168], [7.413, 8.655, 12.538], [8.534, 5.994, 7.665], [2.533, 7.919, 11.593], [9.028, 3.075, 6.407], [4.052, 5.862, 15.807], [1.554, 3.424, 9.546], [8.937, 9.77, 5.919], [9.211, 2.597, 16.379], [9.098, 7.178, 5.293], [3.725, 9.862, 5.314], [1.899, 6.135, 6.813], [5.29, 1.252, 12.018], [8.52, 4.809, 8.775], [6.424, 8.175, 11.398], [2.922, 4.879, 6.574], [5.168, 9.394, 5.937], [10.449, 7.977, 7.284], [2.392, 9.788, 14.735], [0.84, 8.941, 5.051], [6.316, 6.607, 11.119], [9.757, 7.881, 14.581], [1.46, 5.576, 11.051], [0.631, 4.3, 10.485], [6.382, 10.398, 5.504], [2.355, 1.893, 7.766], [1.251, 7.16, 10.853], [3.88, 2.473, 10.004], [5.432, 4.33, 13.417], [8.192, 1.866, 5.71], [4.522, 1.134, 10.645], [2.261, 3.598, 5.782], [1.361, 7.422, 9.246], [8.988, 4.465, 5.555], [9.997, 3.969, 15.933], [7.03, 5.164, 11.323], [3.792, 2.423, 23.524], [6.071, 7.542, 20.262], [2.503, 4.176, 23.894], [5.355, 9.455, 19.507], [1.127, 4.175, 22.424], [0.004, 9.425, 22.128], [7.784, 5.918, 21.934], [7.779, 9.42, 21.933], [3.492, 8.583, 14.903], [3.789, 9.423, 23.525], [7.194, 9.047, 18.629], [5.258, 5.924, 22.126], [4.943, 7.673, 23.945], [8.692, 5.601, 19.266], [2.53, 9.423, 21.942], [9.384, 3.76, 13.213], [8.328, 2.215, 13.582], [4.451, 4.429, 17.155], [3.101, 5.588, 18.341], [7.748, 7.672, 23.886], [6.682, 4.016, 20.277], [3.759, 4.122, 20.32], [1.126, 7.676, 22.426], [9.063, 10.193, 16.689], [2.498, 0.673, 23.896], [1.928, 9.408, 19.829], [4.46, 2.521, 18.471], [3.794, 5.923, 23.522], [6.792, 0.423, 14.973], [6.378, 4.175, 22.419], [8.631, 2.477, 19.188], [10.189, 7.676, 23.949], [4.945, 4.174, 23.947], [2.5, 7.676, 23.898], [9.343, 7.413, 17.726], [0.444, 4.168, 20.251], [9.037, 9.423, 23.517], [2.534, 5.927, 21.941], [0.007, 2.426, 22.128], [5.253, 9.426, 22.129], [1.516, 7.494, 17.248], [9.039, 2.424, 23.518], [7.246, 2.35, 15.743], [8.899, 4.014, 20.378], [4.94, 0.675, 23.949], [2.835, 2.303, 19.825], [7.747, 0.676, 23.882], [10.187, 0.674, 23.946], [10.486, 8.696, 16.781], [1.749, 10.048, 16.219], [7.75, 4.177, 23.895], [3.669, 8.117, 19.411], [6.37, 0.675, 22.417], [7.781, 2.432, 21.934], [7.08, 9.755, 16.679], [0.01, 5.926, 22.133], [10.192, 4.173, 23.948], [1.252, 0.814, 20.372], [1.124, 0.675, 22.424], [9.039, 5.922, 23.52], [6.141, 0.74, 20.19], [4.966, 9.599, 17.415], [6.373, 7.675, 22.416], [1.124, 7.645, 20.317], [4.276, 5.987, 19.978], [3.55, 0.258, 19.374], [1.464, 6.607, 13.83], [2.532, 2.421, 21.942], [7.418, 7.017, 18.49], [5.255, 2.426, 22.128], [6.469, 2.416, 19.04], [5.568, 6.028, 18.278], [0.162, 3.412, 11.75], [3.805, 4.369, 13.28], [5.881, 5.879, 13.753], [6.854, 1.194, 17.401], [7.153, 0.532, 12.764], [0.483, 9.741, 18.469], [7.066, 7.692, 16.306], [2.546, 2.858, 14.209], [1.789, 2.06, 18.119], [3.004, 0.748, 14.393], [3.63, 7.597, 17.105], [3.468, 0.988, 17.059], [3.476, 3.02, 16.055], [0.554, 6.042, 18.737], [7.809, 6.782, 14.481], [6.385, 3.655, 17.128], [3.593, 6.643, 13.83], [0.255, 4.674, 17.081], [0.431, 3.507, 14.604], [10.215, 1.282, 18.157]]}, "structure_after_r2SCAN": {"cell_angstrom": [10.5, 10.5, 29.0], "elements": "O O O O O O O O Si O Si O O O Si O Si O O Si O Si O O Si Si Si O O O Si O O O Si O Si O O O Si O O O O O O O O Si Si Si Si O Si O O O O Si O O Si O Si O Si O O O Si Si Hf O O Hf Hf O O O O Hf O O O O O Hf O Hf O O O O Hf O O Hf O Hf O Hf O O O O O O Hf O O O O Hf Hf Hf O Hf O O Hf O O O Hf O Hf O O O Hf Hf O O Hf O Hf O O O Hf O Hf O O O O O Y O O Y O O Y Y O Y Y O Y O O Y", "tags": "00101010110110110010100000011110010101010110100010100010111100111010101121212222121221211112112121121212221122221211212211212212212211211112121111111111111111111111", "positions_angstrom": [[5.346, 7.885, 5.37], [6.791, 5.822, 5.77], [6.477, 8.795, 9.666], [0.037, 2.566, 6.586], [8.446, 4.949, 14.86], [3.437, 4.273, 8.005], [9.852, 4.856, 9.689], [1.665, 0.792, 5.617], [3.534, 8.994, 10.888], [7.813, 0.356, 10.572], [1.586, 2.216, 6.38], [7.227, 4.782, 9.693], [-0.161, 7.759, 11.617], [2.336, 8.826, 7.116], [6.962, 0.139, 9.285], [0.809, 9.469, 13.369], [7.77, 0.373, 6.218], [4.191, 5.452, 5.746], [5.73, 4.228, 11.726], [1.474, 7.513, 7.592], [5.461, 0.695, 9.345], [8.383, 5.905, 6.04], [7.542, 0.557, 7.814], [5.347, 9.317, 7.566], [9.937, 8.491, 5.83], [5.214, 8.133, 8.681], [2.143, 9.734, 5.755], [8.072, 5.42, 12.171], [4.839, 8.776, 11.827], [3.882, 8.211, 9.511], [0.111, 7.98, 13.289], [5.153, 6.782, 7.765], [8.458, 3.424, 7.905], [5.635, 3.481, 14.275], [2.932, 2.97, 8.82], [3.266, 10.553, 10.66], [5.375, 6.476, 6.168], [7.277, 8.639, 12.533], [8.534, 5.994, 7.665], [2.39, 8.066, 11.525], [9.028, 3.075, 6.407], [3.46, 6.065, 15.594], [1.558, 3.431, 9.581], [8.937, 9.77, 5.919], [8.601, 2.776, 16.3], [9.098, 7.178, 5.293], [3.725, 9.862, 5.314], [1.899, 6.135, 6.813], [5.25, 1.269, 11.955], [8.52, 4.809, 8.775], [6.312, 8.232, 11.358], [2.922, 4.879, 6.574], [5.168, 9.394, 5.937], [10.449, 7.977, 7.284], [1.906, 9.956, 14.481], [0.84, 8.941, 5.051], [6.137, 6.718, 10.875], [9.374, 8.074, 14.361], [1.469, 5.676, 10.982], [0.661, 4.345, 10.526], [6.382, 10.398, 5.504], [2.355, 1.893, 7.766], [1.144, 7.241, 10.797], [3.906, 2.529, 9.981], [5.09, 4.526, 13.212], [8.192, 1.866, 5.71], [4.51, 1.163, 10.581], [2.261, 3.598, 5.782], [1.348, 7.462, 9.206], [8.988, 4.465, 5.555], [9.496, 4.085, 15.859], [6.81, 5.264, 11.17], [2.784, 2.645, 23.316], [5.217, 7.753, 20.055], [1.495, 4.398, 23.686], [4.532, 9.657, 19.314], [0.119, 4.397, 22.217], [-1.003, 9.647, 21.92], [6.776, 6.14, 21.726], [6.771, 9.642, 21.725], [3.024, 8.775, 14.645], [2.781, 9.645, 23.317], [6.418, 9.276, 18.442], [4.25, 6.146, 21.919], [3.935, 7.895, 23.738], [7.88, 5.942, 19.091], [1.523, 9.645, 21.734], [9.149, 3.958, 13.101], [8.158, 2.382, 13.222], [3.767, 4.627, 16.945], [2.459, 5.774, 18.073], [6.741, 7.894, 23.678], [5.689, 4.337, 20.049], [2.839, 4.369, 20.148], [0.118, 7.898, 22.218], [8.313, 10.333, 16.511], [1.49, 0.895, 23.688], [1.121, 9.596, 19.629], [3.683, 2.771, 18.319], [2.787, 6.145, 23.314], [6.32, 0.702, 14.805], [5.37, 4.397, 22.212], [7.759, 2.811, 19.061], [9.182, 7.898, 23.742], [3.937, 4.396, 23.739], [1.493, 7.898, 23.69], [8.588, 7.562, 17.31], [-0.512, 4.406, 20.063], [8.03, 9.645, 23.309], [1.527, 6.149, 21.733], [-1.001, 2.647, 21.92], [4.246, 9.647, 21.922], [0.774, 7.704, 17.171], [8.031, 2.646, 23.31], [6.638, 2.57, 15.727], [7.963, 4.388, 20.234], [3.933, 0.896, 23.741], [2.049, 2.553, 19.669], [6.74, 0.898, 23.674], [9.18, 0.896, 23.738], [9.821, 8.934, 16.544], [1.185, 10.105, 15.942], [6.742, 4.398, 23.687], [2.839, 8.294, 19.235], [5.363, 0.897, 22.209], [6.773, 2.654, 21.726], [6.342, 9.99, 16.489], [-0.998, 6.148, 21.925], [9.184, 4.395, 23.74], [0.312, 1.029, 20.138], [0.116, 0.897, 22.216], [8.031, 6.144, 23.312], [5.286, 0.941, 20.011], [4.173, 9.812, 17.25], [5.365, 7.897, 22.208], [0.169, 7.92, 20.107], [3.582, 6.181, 19.727], [2.737, 0.476, 19.23], [1.075, 6.755, 13.649], [1.525, 2.643, 21.734], [6.651, 7.293, 18.207], [4.247, 2.647, 21.921], [5.666, 2.62, 18.928], [4.866, 6.294, 18.004], [0.266, 3.587, 11.902], [3.469, 4.531, 13.069], [5.521, 6.082, 13.55], [6.046, 1.388, 17.272], [7.096, 0.595, 12.736], [-0.213, 10.012, 18.187], [6.322, 7.951, 16.056], [2.065, 3.051, 13.896], [1.04, 2.307, 17.945], [2.468, 0.945, 14.199], [2.874, 7.799, 16.889], [2.707, 1.215, 16.898], [2.92, 3.184, 15.801], [-0.286, 6.288, 18.594], [7.411, 6.959, 14.453], [5.708, 3.866, 17.013], [3.24, 6.821, 13.639], [-0.343, 4.824, 17.039], [0.012, 3.585, 14.63], [9.501, 1.553, 18.245]]}, "run_times": ["melt and quench of 2 cells with the learned potential PET-MAD, 64 runs (164 atoms): 2,638 to 8,267 s each on 4 vCPUs (AMD EPYC, Intel Xeon).", "r²SCAN relaxation, 128 runs (164 atoms): 107 to 719 s each on 16 vCPUs (AMD EPYC, Intel Xeon).", "HSE06 single point, 4 runs (164 atoms): 399 to 619 s each on 16 vCPUs (AMD EPYC, Intel Xeon)."]}